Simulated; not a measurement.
{"formula": "Sr2Nb5O9", "space_group": "P4/mmm", "property": "barrier to an atom's migration", "of": {"atom": "O", "mechanism": "interstitial", "path": "the easiest that leads in all three directions"}, "method": {"name": "r²SCAN in a supercell, on paths from nudged elastic bands in the learned potential PET-OMat", "program": "The DFT code, with UPET 0.3.1 and ASE 3.30 for the paths", "known_error": ""}, "notes": ["The barrier is the least energy, above the lowest form of one isolated interstitial, at which the hops that were found join into one network in three directions. The energy to make the interstitial, its binding to other defects, and zero-point motion are left out.", "The potential's own figures, the hops' lengths and the size corrections come from structures that the learned potential PET-OMat relaxed and DFT didn't. The potential was trained on PBE.", "Each energy has its own size correction, for the strain between the defect and its periodic copies, which the potential finds in a cell of 256 atoms.", "Within one search, any second potential only recalculates the energies, with no atom moved, and its figures aren't given here.", "An element's sites are numbered in the order in which the structure lists them.", "The search follows a limited number of forms and hops, and can miss a lower path.", "Fixed settings of the search for hops, unless a run says otherwise: BFGS relaxes the defect's forms to 0.015 eV/Å or for 150 steps, whichever comes first. Each hop is first relaxed halfway along, in up to 5 of the roomiest ways past the atoms in between. Only hops that may bear on a barrier, and a few more, get a band, by one of those ways. Another way gets one only if its middle lies below that band's top, so a lower way can be missed. A band starts with 5 to 9 images between its ends, and has springs of 1 eV/Å² and the improved tangent. FIRE moves it to 0.3 eV/Å or for 25 steps, and then, with its top image climbing and looser limits for the others, to 0.04 eV/Å or for 80 steps. A band that passes a resting place is split there. A top image that hasn't settled is then moved on its own, by BFGS. A hop is given up if its ends relax to other places, if over 0.12 eV/Å is left on its top image, or if an atom jumps over 2.2 Å between images. In a larger cell BFGS relaxes each form and saddle to 0.01 eV/Å or for 110 steps, with a saddle kept from moving along its unstable mode, or along its band if none is found. It counts as lost there if its fastest atom's distance to one of its 4 nearest neighbours changes by over 0.3 Å. Any band still running 120 minutes into the search is stopped, and so is any relaxation at 180 minutes.", "Fixed settings of the denser bands in PET-OMat: up to 12 hops that still have no saddle, and may decide the easiest path or the barrier that was asked for, get such bands from two starts, and keep the lower. Those have 7 to 35 images between their ends, whatever number the run has set, and springs of 5 eV/Å². FIRE moves them whole for up to 250 steps, and only then do their top images climb, by BFGS. They are given up 220 minutes into the search, and in this potential the search's other two limits on time are 180 minutes longer than usual.", "Fixed settings of DFT's correction of a hop: it takes up to 10 quasi-Newton steps, which start from the potential's force constants and move no atom over 0.2 Å. They end once the next is predicted to change the energy by under 0.02 eV, or 0.06 after the last that is allowed, and that change is added. A saddle whose first forces reach 0.15 eV/Å (rms) is also tested by a step off it, if any step is left."], "caution": "Some of these results are doubtful; see the notes after them.", "values": {"barrier_in_all_three_directions_eV": 2.33, "hops_calculated_in_DFT": [{"between": "form D and form F", "atoms_move_by_Å": [1.1, 0.98], "saddle_above_the_lowest_form_eV": 2.27}, {"between": "form C and form D", "atoms_move_by_Å": [2.25, 1.65, 1.16], "saddle_above_the_lowest_form_eV": 2.33}, {"between": "form C and form D", "atoms_move_by_Å": [2.25, 1.74, 1.16], "saddle_above_the_lowest_form_eV": 2.52}], "neighbours_of_the_atom_that_moves_farthest": {"at_the_limiting_saddle": "1 Nb at 1.89 Å and 2 Sr at 2.36 to 2.45 Å", "nearest_other_atom_there": "O at 2.47 Å", "nearest_Nb_there_had_they_not_moved": "2.05 Å"}, "size_correction_in_the_barrier_eV": 0.05, "by_the_learned_potential_alone": {"barrier_in_all_three_directions_eV": 2.33, "energies_along_the_limiting_hop_without_size_correction_eV": [0.31, 0.36, 1.03, 2.28, 1.97, 1.92, 1.81], "limiting_hop_bows_by_Å": 0.2}}, "structure": {"cell": {"a": 4.15, "c": 12.038}, "sites": [["Sr", "2g", 0, 0, 0.1697], ["Nb", "1c", 0.5, 0.5, 0], ["Nb", "2e", 0, 0.5, 0.5], ["Nb", "2h", 0.5, 0.5, 0.3353], ["O", "1b", 0, 0, 0.5], ["O", "2f", 0, 0.5, 0], ["O", "2h", 0.5, 0.5, 0.1612], ["O", "4i", 0, 0.5, 0.3226]], "relaxed_in": "r²SCAN", "starting_structure": "a measured one from the Crystallography Open Database"}, "ground_state": {"method": "r²SCAN", "program": "dft", "energy_above_hull_meV_per_atom": 17, "magnetic_order": "none"}, "notes_on_the_results": {"notes": ["The supercell has 128 atoms and repeats every 11.7 Å, with the crystal's lattice held. The interstitial is neutral, since the crystal is a metal. PET-MAD was tried first, but didn't reach the saddle of a hop that might decide the barrier.", "In PET-OMat the perfect supercell is slightly unstable: relaxed from small random shifts, its atoms end up to 0.26 Å from their sites, and its energy falls by 0.7 meV per atom, or 0.09 eV in all. The hops are those of the distorted supercell, with one of each kind standing for the rest.", "As the potential relaxes it, without DFT, the interstitial can rest in several forms. Form A is a pair of O atoms 2.23 Å apart, in place of one on a site of O2. Form B, which is 0.22 eV higher, is a pair of O atoms 2.25 Å apart, in place of one on a site of O2. Form C, which is 0.35 eV higher, is a pair of O atoms 2.33 Å apart, in place of one on a site of O3. Form D, which is 1.80 eV higher, is at (0.15, 0.15, 0.38), with 3 Nb at 2.04 to 2.08 Å, 1 Sr at 2.62 Å and 3 O at 2.27 to 2.31 Å. Form F, which is 2.00 eV higher, is a pair of O atoms 2.20 Å apart, in place of one on a site of O1. Form E is 1.92 eV higher and G is 3.90 eV higher.", "The path also needs 1 other kind of hop, with a lower saddle, which this calculation left to the potential.", "On the potential's interstitial and saddle, r²SCAN found forces of 0.26 eV/Å (rms). Relaxing them in r²SCAN moved atoms by up to 0.17 Å. That took 1 step for the interstitial and 2 steps for the saddle.", "Of 40 candidate hops, the potential has a finished band for 13. The search dropped 8 of the 40 beforehand, for lying over about 5 eV halfway or for sliding to another resting place. With no correction for the cell's size, it has the limiting hop's top at 2.28 eV. The lowest hops that this calculation left to the potential are one from form A to form A, in which 3 atoms move together, by 1.31, 1.08 and 1.08 Å, with its top at 0.62 eV; one from form B to form C, in which 3 atoms move together, by 1.17, 1.16 and 1.12 Å, at 0.83 eV. Those with no finished band include one from form D to form D, of 1.28 Å in the ab plane, whose roughly relaxed middle lies at 1.96 eV.", "The easiest path, which crosses the crystal in the ab plane, takes 0.57 eV, by a calculation that rests partly on structures which only the potential relaxed."]}, "run_times": {"this_property": ["The learned potential PET-MAD, relaxations and nudged elastic bands for an interstitial's hops, then single points of the smaller cell in PET-OMat (129 atoms, at least 13 paths, minima and saddles relaxed again with 257 atoms): 5.2 h on 16 vCPUs (AMD EPYC).", "The learned potential PET-OMat, relaxations and nudged elastic bands for an interstitial's hops, then single points of the smaller cell in PET-MAD (129 atoms, at least 13 paths, minima and saddles relaxed again with 257 atoms): 4.3 h on 16 vCPUs (AMD EPYC).", "The learned potential PET-OMat, finite-difference Hessian to precondition DFT's steps, 4 runs (129 atoms): 1.9 to 2.6 min each on 4 vCPUs (AMD EPYC), summing to 9.6 min.", "r²SCAN single point, 14 runs (129 atoms, 36 k-points): 3.0 to 4.7 min each on 16 vCPUs (AMD EPYC), summing to 58 min.", "Together these used 168 vCPU-hours."]}}